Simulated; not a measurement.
{"formula": "CoC8O4F4·4H2O", "space_group": "P-1", "property": "surface energy and band edges", "of": {"face": "(1 -1 0)", "termination": "H, with OH at 0.20 Å, half a plane of O at 0.54 Å, H at 0.78 Å and F at 1.22 Å beneath it as cut"}, "method": {"name": "r²SCAN+U+rVV10 (U = 2.3 eV on Co) on a slab, with HSE06 for the band edges that are marked so", "program": "dft", "known_error": "Magnets with a gap are untested, and on ten faces of other crystals ionisation energies were on average 0.8 eV too low in r²SCAN and 0.4 eV off in HSE06, and up to 1.7 and 1.1 too low. No slab in those tests had a U."}, "notes": ["The slab was started in the crystal's magnetic order, and no other was tried at the face.", "Layers, chains or molecules can stay where the learned potential left them, with forces under the limit, so the outer atoms' moves are unsure.", "The moments are sizes, for each element's outermost atoms, however deep those lie. Each is within a sphere whose radius is about 0.4 of its atom's shortest bond, so a change in that bond at the face changes the value by that alone.", "The cut isn't flat, but goes round some atoms.", "In the slab's middle, the orbitals that have a U started from the crystal's own filling. Near its faces they went on from a thinner slab's, which had started from that too. The free atoms were slightly shaken. The outer ions' other fillings weren't searched, and one may lie lower.", "The slab is bare and stoichiometric. A learned potential (PET-OMat) chose its cut and starting positions, from which r²SCAN+U+rVV10 relaxed it, with its middle held. A reconstruction may have been missed.", "The remaining notes are on the crystal's structure and ground state.", "In our tests on oxides, the gap in r²SCAN with a U missed measured ones by 0.5 eV on average, and was about as often too wide as too narrow.", "r²SCAN+U+rVV10 can choose the wrong magnetic order, or give one to a crystal that really has none."], "caution": "Some of these results are doubtful; see the notes after them.", "structure": {"cell": {"a": 5.054, "b": 6.43, "c": 9.004, "alpha": 73.03, "beta": 91.15, "gamma": 74.65}, "sites": [["Co", "1a", 0, 0, 0], ["H", "2i", 0.1611, 0.174, 0.2119], ["H", "2i", 0.188, 0.5882, 0.0853], ["H", "2i", 0.3152, 0.6545, 0.9283], ["H", "2i", 0.4255, -0.0003, 0.1793], ["C", "2i", 0.1845, 0.3652, 0.7625], ["C", "2i", 0.3428, 0.4364, 0.6259], ["C", "2i", 0.3824, 0.3262, 0.5127], ["C", "2i", 0.4614, 0.6128, 0.6085], ["O", "2i", 0.0221, 0.5192, 0.8025], ["O", "2i", 0.2273, 0.1549, 0.8262], ["O", "2i", 0.2244, 0.0395, 0.1792], ["O", "2i", 0.2936, 0.6901, 0.0254], ["F", "2i", 0.264, 0.163, 0.5161], ["F", "2i", 0.4339, 0.7263, 0.7134]], "relaxed_in": "r²SCAN+U+rVV10 (U = 2.3 eV on Co)", "starting_structure": "a measured one from the Crystallography Open Database", "slab": {"atoms": 174, "thickness_A": 19.9, "surface_cell": {"a": 9.17, "b": 9.0, "gamma": 78.8}}}, "values": {"surface_energy_J_per_m2": 0.25, "ionisation_energy_eV": 6.44, "electron_affinity_eV": 3.21, "ionisation_energy_hse06_eV": 6.92, "electron_affinity_hse06_eV": 2.89, "gap_at_face_eV": 3.23, "tensile_surface_stress_averaged_over_directions_N_per_m": 0.1, "outer_atoms_move_out_from_slab_middle_A": {"H": 0.12}, "moment_within_spheres_of_topmost_atoms_μB": {"Co": 2.64}, "their_moment_within_spheres_in_the_crystal_μB": {"Co": 2.64}}, "ground_state": {"method": "r²SCAN+U+rVV10", "program": "dft", "energy_above_hull_meV_per_atom": 202, "magnetic_order": "ferromagnetic", "kind_of_order_is_decided_in_this_method": false}, "notes_on_the_results": {"notes": ["In HSE06 the crystal and the slab may have their open shells in different states, so its band edges are less sure.", "The cut breaks only hydrogen bonds, 4.9 H···O (1.78 to 1.91 Å) and 2.5 H···F (2.00 Å) per nm², for the two new faces together.", "Another cut of this face gives 0.31 J/m².", "The remaining notes are on the crystal's structure and ground state.", "Its volume ends 7% smaller than in the measured structure from which it began. The calculation leaves out thermal and zero-point expansion.", "The magnetic order is undecided, since the lowest states are too close to rank with confidence."]}, "run_times": {"this_property": ["The learned potential PET-OMat, first guess at the structure, which DFT may not use (29 atoms): 15 s on 4 vCPUs (AMD EPYC).", "The learned potential PET-OMat, screening and relaxations of candidate slabs, 5 runs: from 11 s (at most 96 atoms) to 8.9 min (at most 200 atoms, 1 face) on 16 vCPUs, summing to 26 min.", "r²SCAN+U+rVV10 relaxation in a fixed cell, 11 runs (spin-polarised): from 42 s (29 atoms, 48 k-points, 7 steps) to 5.5 min (116 atoms, 4 k-points, cell with vacuum, 14 steps) on 16 vCPUs (AMD EPYC), summing to 30 min.", "r²SCAN+U+rVV10 single point, 15 runs (spin-polarised): from 12 s (29 atoms, 48 k-points) to 3.4 min (174 atoms, 9 k-points, cell with vacuum) on 16 vCPUs, summing to 18 min.", "r²SCAN+U+rVV10 single point with band energies, 6 runs (spin-polarised): from 8 s (29 atoms, 24 k-points, bands at 1 k-point) to 5.3 min (174 atoms, 9 k-points, bands at 14 k-points, cell with vacuum) on 16 vCPUs (AMD EPYC), summing to 16 min.", "HSE06 single point with band energies (29 atoms, 24 k-points, bands at 2 k-points, spin-polarised): 57 s on 16 vCPUs (AMD EPYC).", "HSE06 single point, 4 runs (spin-polarised, cell with vacuum): from 4.1 min (58 atoms, 6 k-points) to 7.3 min (116 atoms, 4 k-points) on 16 vCPUs (AMD EPYC), summing to 23 min.", "Together these used 30 vCPU-hours.", "These runs were for 4 cuts of its faces together."]}}